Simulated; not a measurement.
{"material": "amorphous SiO₂/largely crystalline HfO₂ with an oxide layer of 50% Ba and 50% Y", "family": "dipole layers between amorphous silica and largely crystalline hafnia", "design": {"dopant": "Y", "codopant": "Ba", "share": 50}, "added_cations_1e14_per_cm2": {"Ba": 3.63, "Y": 3.63}, "method": "Learned potentials made this structure. NEP89 quenched the two films, and PET-MAD relaxed them, and then, with every mass set to 25 u, melted the middle of the stack at 5000 K, held it at 3200 K for 4.5 ps, cooled it to 1400 K in 9 ps and then to 100 K, and relaxed it. r²SCAN at 500 eV (PAW, Γ point, dipole correction) then relaxed it for up to 12 steps, towards 0.12 eV/Å. Atoms tagged 0 stayed where the potentials put them, and those tagged 2 moved as one body. The undoped stacks' and crystalline oxides' values were calculated beforehand in the DFT code, with the same PAW files. A threshold shift is the vacuum step of a blank, which is the same stack with a layer of HfO₂, less this stack's.", "check_against_measurements": "This method missed its check: for six elements, differences between mean shifts were 0.32 V off, where 0.25 was allowed and predicting no change gives 0.44. That supports a large change's direction, and not its size. The other quantities are unchecked. No measured shift was compared for Ba. Measured with Y alone, in other stacks: −0.14 V for 0.1 nm of its oxide, and −0.22 V for 0.7 nm (Zheng et al., IEEE Transactions on Electron Devices, 2022).", "limits": "There is no silicon channel, gate metal or fixed charge, and the layer was put at the interface by hand. The potentials have no explicit long-range electrostatics. PET-MAD's energies favour large dipoles more than r²SCAN's do, so it probably exaggerates differences between layers. The slab's free faces can set its gap. The melt's height is fixed by an assumed volume for each oxide, which the added thickness mostly repeats.", "note": "This is one small glass. Its step scatters from glass to glass by 0.6 to 1.2 V, depending on the layer, so only the mean of many is a prediction. A state's shares are as the DFT code divides it among the atoms, and another division would give other shares.", "zero_of_the_shifts": "The blank only adds HfO₂ to HfO₂, which should shift nothing, yet its vacuum step lies 0.26 ± 0.05 V from that of the stack with no layer, for an unknown cause. So the zero of these shifts is unsure by about that much, and those from the blank were mostly more negative than the measured ones.", "threshold_shift_of_all_cells_V": {"mean": -1.091, "standard_error": 0.063, "cells": 128, "mean_from_the_stack_with_no_layer": -0.827}, "r2SCAN": {"vacuum_step_hafnia_less_silica_eV": -1.634, "slab_gap_eV": 3.924, "highest_filled_state_shares": {"O": 0.95, "Si": 0.03, "Hf": 0.01, "Ba": 0.01, "Y": 0.0}, "lowest_empty_state_shares": {"O": 0.43, "Si": 0.0, "Hf": 0.53, "Ba": 0.0, "Y": 0.05}, "threshold_shift_V": 0.344, "largest_force_left_eV_per_angstrom": 0.096, "dopants": {"Ba": {"effective_coordination_number": 5.24, "oxygen_bond_angstrom": 2.724, "share_of_its_oxygens_on_Si": 0.57, "share_of_its_oxygens_on_Hf": 0.57}, "Y": {"effective_coordination_number": 5.33, "oxygen_bond_angstrom": 2.295, "share_of_its_oxygens_on_Si": 0.14, "share_of_its_oxygens_on_Hf": 0.86}}, "Si_O_Si_bridges": 45, "oxygens_on_one_Si": 7, "O_O_bonds": 0}, "structure_from_the_learned_potentials": {"cell_angstrom": [10.5, 10.5, 30.0], "elements": "O Si O Si O O O Si Si Si Si O O O O O O O Si O O O O O O O O Si Si O O O Si Si Si Si O O O O O Si O Si Si O O Si O O O Si Si Si O O Si O O O O O O O O O O Si Si O O Si O O O Hf Hf O O O O Hf Hf O O Hf O O O Hf Hf O Hf O O O O O O Hf Hf Hf O Hf Hf O O O O O O O O O Hf Hf Hf O O O O Hf Hf O O O Hf O O Hf O Hf Hf O Hf O O O O Hf O O O O Ba O Y Y Y O O Ba O O O O Y Ba Ba O O O", "tags": "000111001000100001110011001000101100001100001110000111111100111110111110122111221122221221111121112222111211111111122221222222111121212122122222111111111111111111", "positions_angstrom": [[5.39, 8.342, 6.104], [2.246, 3.444, 6.188], [2.34, 6.485, 8.172], [2.44, 8.946, 11.723], [9.176, 5.142, 11.038], [6.037, 9.393, 13.004], [1.194, 2.421, 5.471], [0.856, 8.887, 6.687], [7.854, 4.469, 10.337], [4.861, 2.137, 6.803], [2.404, 6.354, 6.543], [0.125, 1.775, 7.796], [9.439, 9.763, 10.901], [1.341, 10.381, 6.249], [5.27, 7.155, 8.42], [6.27, 3.005, 6.815], [5.158, 4.375, 8.663], [5.353, 2.497, 10.666], [1.887, 1.34, 11.391], [5.784, 6.876, 12.853], [3.773, 2.955, 5.896], [7.704, 4.504, 8.699], [9.4, 10.191, 13.626], [4.119, 5.248, 11.636], [3.962, 6.274, 6.175], [1.108, 8.76, 8.284], [2.431, 8.052, 10.394], [6.443, 4.4, 7.668], [5.823, 9.786, 6.718], [7.312, 9.922, 6.129], [7.196, 0.507, 10.384], [1.628, 7.661, 5.948], [5.614, 5.399, 12.174], [6.712, 1.805, 11.244], [0.986, 2.712, 8.776], [5.941, 8.342, 9.276], [6.418, 5.698, 6.676], [5.719, 9.681, 8.347], [2.784, 10.49, 11.414], [3.08, 3.719, 10.159], [4.353, 1.982, 8.354], [0.433, 1.247, 6.292], [5.031, 0.62, 6.245], [8.786, 10.09, 6.682], [10.256, 10.055, 12.27], [5.167, 8.362, 10.691], [3.549, 8.338, 12.728], [1.553, 7.498, 9.186], [9.752, 8.802, 6.419], [9.444, 0.815, 5.83], [1.853, 4.984, 5.853], [2.835, 4.164, 11.845], [0.2, 5.135, 10.478], [5.164, 8.299, 12.314], [0.953, 8.923, 12.442], [2.605, 2.514, 12.182], [9.302, 9.49, 15.162], [7.875, 2.96, 10.961], [0.121, 3.906, 9.423], [8.699, 10.322, 8.297], [7.531, 8.428, 9.644], [6.639, 5.339, 10.933], [6.062, 4.378, 13.355], [0.366, 6.598, 9.809], [1.483, 1.647, 9.875], [2.088, 3.343, 7.787], [1.31, 4.907, 11.66], [8.233, 9.909, 9.798], [4.43, 3.167, 9.482], [0.489, 1.012, 12.196], [6.65, 1.562, 12.82], [5.295, 6.881, 6.818], [6.42, 2.445, 15.498], [7.698, 0.639, 24.525], [7.37, 9.389, 22.712], [6.077, 3.364, 17.21], [9.984, 0.802, 18.024], [5.747, 8.787, 18.49], [10.139, 0.644, 24.474], [4.841, 9.395, 22.516], [8.803, 7.362, 20.206], [4.587, 3.33, 14.367], [1.008, 4.139, 23.001], [2.447, 4.138, 24.527], [4.888, 7.644, 24.474], [8.844, 5.889, 24.101], [2.78, 9.256, 17.752], [7.698, 4.139, 24.529], [2.121, 2.389, 22.713], [1.35, 2.43, 20.125], [5.302, 9.41, 20.284], [3.496, 8.42, 20.235], [0.15, 5.972, 20.235], [6.244, 0.722, 20.914], [2.448, 0.638, 24.527], [4.101, 1.455, 14.583], [0.858, 7.839, 20.89], [1.068, 0.577, 20.905], [7.37, 2.39, 22.714], [3.592, 5.888, 24.102], [3.593, 9.387, 24.1], [6.258, 4.14, 23.002], [0.678, 4.182, 20.962], [9.741, 4.164, 17.224], [9.63, 9.09, 20.462], [2.12, 9.389, 22.712], [9.235, 2.305, 16.795], [1.259, 4.245, 17.104], [1.948, 5.854, 19.271], [3.11, 3.371, 20.377], [7.746, 9.611, 15.56], [6.362, 4.027, 20.78], [1.467, 1.207, 18.393], [3.074, 6.562, 16.537], [4.834, 2.37, 20.09], [1.007, 0.639, 23.001], [8.844, 2.39, 24.102], [10.139, 4.144, 24.471], [10.093, 2.396, 22.517], [6.021, 7.562, 20.899], [7.699, 7.639, 24.526], [1.008, 7.639, 22.999], [8.843, 9.389, 24.101], [2.448, 7.638, 24.525], [10.092, 9.398, 22.515], [10.091, 5.898, 22.515], [4.254, 8.07, 17.304], [9.35, 5.242, 18.94], [9.948, 2.534, 19.286], [3.099, 4.922, 17.658], [2.12, 5.888, 22.712], [2.162, 9.785, 19.555], [6.257, 7.639, 23.001], [4.482, 4.279, 16.086], [6.257, 0.638, 23.0], [4.315, 3.19, 18.257], [7.37, 5.888, 22.715], [10.139, 7.644, 24.472], [7.222, 4.947, 17.488], [3.593, 2.388, 24.103], [4.843, 2.395, 22.518], [4.888, 4.143, 24.474], [4.889, 0.641, 24.473], [4.841, 5.898, 22.517], [1.243, 6.184, 14.637], [8.713, 0.202, 19.613], [8.041, 2.188, 20.402], [7.076, 5.969, 19.544], [3.705, 6.285, 20.579], [9.415, 4.935, 15.454], [9.77, 7.958, 15.022], [8.589, 2.781, 14.001], [0.247, 9.398, 18.849], [6.589, 2.239, 18.802], [4.696, 6.046, 18.686], [3.023, 4.352, 13.58], [5.968, 0.175, 14.664], [7.463, 6.824, 15.13], [2.362, 0.301, 15.816], [4.716, 9.084, 15.741], [3.838, 0.536, 19.904], [10.248, 10.375, 16.172]]}, "structure_after_r2SCAN": {"cell_angstrom": [10.5, 10.5, 30.0], "elements": "O Si O Si O O O Si Si Si Si O O O O O O O Si O O O O O O O O Si Si O O O Si Si Si Si O O O O O Si O Si Si O O Si O O O Si Si Si O O Si O O O O O O O O O O Si Si O O Si O O O Hf Hf O O O O Hf Hf O O Hf O O O Hf Hf O Hf O O O O O O Hf Hf Hf O Hf Hf O O O O O O O O O Hf Hf Hf O O O O Hf Hf O O O Hf O O Hf O Hf Hf O Hf O O O O Hf O O O O Ba O Y Y Y O O Ba O O O O Y Ba Ba O O O", "tags": "000111001000100001110011001000101100001100001110000111111100111110111110122111221122221221111121112222111211111111122221222222111121212122122222111111111111111111", "positions_angstrom": [[5.39, 8.342, 6.104], [2.246, 3.444, 6.188], [2.34, 6.485, 8.172], [2.473, 8.967, 11.664], [9.143, 5.174, 11.01], [6.091, 9.42, 13.016], [1.194, 2.421, 5.471], [0.856, 8.887, 6.687], [7.816, 4.49, 10.336], [4.861, 2.137, 6.803], [2.404, 6.354, 6.543], [0.125, 1.775, 7.796], [9.49, 9.76, 10.82], [1.341, 10.381, 6.249], [5.27, 7.155, 8.42], [6.27, 3.005, 6.815], [5.158, 4.375, 8.663], [5.347, 2.49, 10.655], [1.923, 1.367, 11.358], [5.75, 6.899, 12.834], [3.773, 2.955, 5.896], [7.704, 4.504, 8.699], [9.365, 10.195, 13.5], [4.036, 5.362, 11.575], [3.962, 6.274, 6.175], [1.108, 8.76, 8.284], [2.462, 8.032, 10.381], [6.443, 4.4, 7.668], [5.823, 9.786, 6.718], [7.312, 9.922, 6.129], [7.216, 0.516, 10.394], [1.628, 7.661, 5.948], [5.53, 5.438, 12.131], [6.711, 1.814, 11.241], [0.986, 2.712, 8.776], [5.941, 8.342, 9.276], [6.418, 5.698, 6.676], [5.719, 9.681, 8.347], [2.825, 10.514, 11.382], [3.082, 3.728, 10.146], [4.353, 1.982, 8.354], [0.433, 1.247, 6.292], [5.031, 0.62, 6.245], [8.786, 10.09, 6.682], [10.266, 10.071, 12.191], [5.167, 8.402, 10.694], [3.564, 8.436, 12.737], [1.553, 7.498, 9.186], [9.752, 8.802, 6.419], [9.444, 0.815, 5.83], [1.853, 4.984, 5.853], [2.803, 4.22, 11.806], [0.164, 5.154, 10.447], [5.194, 8.35, 12.32], [0.991, 8.955, 12.403], [2.632, 2.536, 12.162], [9.365, 9.688, 15.107], [7.857, 2.986, 10.963], [0.121, 3.906, 9.423], [8.699, 10.322, 8.297], [7.528, 8.426, 9.649], [6.595, 5.359, 10.916], [5.899, 4.349, 13.261], [0.342, 6.622, 9.791], [1.507, 1.642, 9.85], [2.088, 3.343, 7.787], [1.269, 4.925, 11.618], [8.229, 9.91, 9.785], [4.43, 3.165, 9.477], [0.54, 1.007, 12.167], [6.643, 1.578, 12.815], [5.295, 6.881, 6.818], [6.271, 2.668, 15.439], [7.532, 0.983, 24.338], [7.204, 9.733, 22.525], [5.948, 3.739, 17.084], [9.972, 1.14, 17.765], [5.763, 9.138, 18.343], [9.973, 0.988, 24.288], [4.675, 9.74, 22.329], [8.714, 7.784, 19.97], [4.453, 3.343, 14.339], [0.841, 4.483, 22.814], [2.281, 4.482, 24.34], [4.722, 7.988, 24.287], [8.678, 6.234, 23.914], [2.844, 9.774, 17.303], [7.532, 4.483, 24.342], [1.954, 2.733, 22.526], [1.211, 2.787, 19.985], [5.218, 9.806, 20.076], [3.39, 8.862, 19.797], [-0.02, 6.306, 20.058], [6.181, 1.08, 20.737], [2.282, 0.982, 24.34], [4.041, 1.428, 14.588], [0.75, 8.104, 20.733], [0.965, 0.892, 20.696], [7.204, 2.735, 22.527], [3.426, 6.233, 23.915], [3.427, 9.732, 23.914], [6.091, 4.485, 22.815], [0.48, 4.517, 20.786], [9.681, 4.417, 17.126], [9.664, 9.462, 20.221], [1.954, 9.733, 22.526], [9.171, 2.58, 16.546], [1.154, 4.605, 16.919], [1.805, 6.155, 19.129], [2.956, 3.681, 20.248], [7.838, 9.886, 15.571], [6.21, 4.384, 20.633], [1.412, 1.652, 18.224], [2.94, 6.904, 16.418], [4.754, 2.803, 19.988], [0.84, 0.984, 22.814], [8.678, 2.734, 23.916], [9.973, 4.489, 24.284], [9.927, 2.74, 22.33], [5.821, 7.918, 20.729], [7.532, 7.983, 24.339], [0.842, 7.984, 22.812], [8.677, 9.733, 23.914], [2.282, 7.982, 24.338], [9.926, 9.743, 22.328], [9.925, 6.242, 22.329], [4.209, 8.336, 17.244], [9.172, 5.578, 18.754], [9.851, 2.923, 19.001], [2.978, 5.276, 17.541], [1.954, 6.232, 22.525], [2.178, 10.343, 19.063], [6.091, 7.984, 22.814], [4.274, 4.459, 15.947], [6.091, 0.983, 22.813], [4.284, 3.721, 18.24], [7.204, 6.233, 22.528], [9.973, 7.988, 24.285], [6.941, 5.416, 17.319], [3.427, 2.732, 23.916], [4.676, 2.739, 22.331], [4.722, 4.488, 24.287], [4.722, 0.985, 24.286], [4.675, 6.242, 22.33], [1.112, 6.211, 14.563], [8.723, 0.56, 19.384], [7.975, 2.504, 20.206], [6.92, 6.391, 19.371], [3.502, 6.79, 20.427], [9.273, 5.165, 15.367], [9.848, 8.161, 15.08], [8.474, 3.013, 13.976], [0.274, 9.741, 18.583], [6.533, 2.632, 18.642], [4.53, 6.497, 18.548], [2.936, 4.422, 13.51], [6.002, 0.294, 14.652], [7.345, 7.174, 15.163], [2.313, -0.238, 14.886], [4.947, 8.957, 15.584], [3.845, 0.953, 19.654], [10.353, 10.69, 15.942]]}, "run_times": ["melt and quench of 2 cells with the learned potential PET-MAD, 64 runs (162 atoms): 2,029 to 4,530 s each on 4 vCPUs (AMD EPYC, Intel Xeon).", "r²SCAN relaxation, 128 runs (162 atoms): 105 to 1,453 s each on 16 vCPUs (AMD EPYC, Intel Xeon).", "HSE06 single point, 4 runs (162 atoms): 361 to 460 s each on 16 vCPUs (AMD EPYC)."]}